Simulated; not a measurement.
{"formula": "(VO)3(AsO4)2·2H2O", "space_group": "P-1", "property": "magnetic ground state among collinear orders", "method": {"name": "r²SCAN+U (U = 1 eV on V)", "program": "dft", "known_error": "On oxides and halides with a U in our tests, it told rightly whether a magnet has a net moment or is an antiferromagnet in 158 of 184, missed measured ordered moments by 0.3 μB on average, and gave an order to 10 of 11 that really have none. Its competing phases and elements may have used any of our builds. Put on one zero, their energies agreed within 0.13 meV per atom in nine of ten, but about one magnetic run in fifty ended in another state."}, "notes": ["The moments are spins alone, and a site's is that within a sphere whose radius is about 0.4 of its atom's shortest bond.", "A label such as V1 counts that element's sites, in the structure's order.", "A U can give moments to a compound with one d electron that really has none, as it does the metal SrVO₃, and VO₂, whose ions really pair."], "caution": "Some of these results are doubtful; see the notes after them.", "structure": {"cell": {"a": 5.124, "b": 7.85, "c": 12.37, "alpha": 72.38, "beta": 80.47, "gamma": 85.9}, "sites": [["V", "2i", 0.017, 0.181, 0.1646], ["V", "2i", 0.2505, 0.7251, 0.2619], ["V", "2i", 0.4796, 0.2906, 0.3202], ["H", "2i", 0.1953, 0.5175, 0.6025], ["H", "2i", 0.2292, 0.7091, 0.5106], ["H", "2i", 0.2571, 0.8026, 0.0017], ["H", "2i", 0.3296, 0.9867, 0.9011], ["As", "2i", 0.1834, 0.3714, 0.886], ["As", "2i", 0.3292, 0.1311, 0.6097], ["O", "2i", 0.1137, 0.2777, 0.6535], ["O", "2i", 0.1198, 0.6739, 0.1334], ["O", "2i", 0.1643, 0.9879, 0.172], ["O", "2i", 0.18, 0.3451, 0.0265], ["O", "2i", 0.2287, 0.6427, 0.5917], ["O", "2i", 0.2491, 0.5903, 0.8147], ["O", "2i", 0.256, 0.9141, 0.6891], ["O", "2i", 0.2563, 0.2532, 0.2485], ["O", "2i", 0.2741, 0.8631, 0.9184], ["O", "2i", 0.3215, 0.1496, 0.4724], ["O", "2i", 0.3337, 0.5162, 0.3305], ["O", "2i", 0.3631, 0.8326, 0.3712], ["O", "2i", 0.4074, 0.2244, 0.8465]], "relaxed_in": "r²SCAN+U (U = 1 eV on V)", "starting_structure": "a calculated one from the Materials Project"}, "values": {"magnetic_order": "ferromagnetic", "kind_of_order_is_decided_in_this_method": false, "net_moment_μB_per_formula_unit": 3.0, "magnetisation_T": 0.15, "site_moments_μB": {"V1": 0.7, "V2": 0.8, "V3": 0.76, "O3": -0.12, "O8": -0.13, "O11": -0.12}, "list_of_orders": [{"order": "spins opposed in none of the V1–V2 pairs at 3.60 Å, all of the V3–V3 pairs at 5.34 Å and none of the V1–V1 pairs at 5.43 Å", "energy_meV_per_magnetic_atom": -0.1}, {"order": "parallel spins", "energy_meV_per_magnetic_atom": 0}, {"order": "spins opposed in none of the V1–V2 pairs at 3.60 Å, all of the V3–V3 pairs at 5.34 Å and all of the V1–V1 pairs at 5.43 Å", "energy_meV_per_magnetic_atom": 0.4}]}, "ground_state": {"method": "r²SCAN+U", "program": "dft", "energy_above_hull_meV_per_atom": 0}, "notes_on_the_results": {"notes": ["By their coarse meshes of k-points, the list's energies can be several meV off.", "The lowest orders that were compared lie within 1 meV per magnetic atom of each other, so in this method the crystal would order only below about 10 K, if at all, unless other pairs of spins couple more strongly.", "The magnetic order is undecided, since the lowest states are too close to rank with confidence. One of them has opposed spins and no net moment, and the values are for another. The pairs that O bridges at over 140° are V–O–V at 3.43 Å (148°) and 3.59 Å (152 to 173°).", "No state is clearly lower than this one, of those found from 50 collinear starts. The list's distances and energies, per V, are from rougher runs with fewer k-points, on the structure relaxed from parallel spins. With the full k-points, and relaxed only where that promised a gain, the best other state lies 0.1 meV per V lower. That is so slight that parallel spins are shown by convention. The gap depends on the order: in r²SCAN+U and on the same k-points, another state, with opposed spins and no net moment, has a gap that is 0.11 eV wider. In the rougher runs, an opposed order at +1.8 meV per V has a gap in r²SCAN+U that is 0.34 eV wider than parallel spins'. The list leaves out further states, from +0.5 up.", "The electrons with a U may settle in several states, and this is the lowest that a search found in this cell."]}}